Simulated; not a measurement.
{"material": "V₃Pt on ZnTe(001)", "family": "metallic compounds on III–V and II–VI semiconductors", "design": {"semiconductor": "ZnTe", "face": "(001)", "contact": "V3Pt"}, "name": "V₃Pt on ZnTe(001)", "semiconductor": "ZnTe", "semiconductor_face": "(001)", "contact": "V3Pt", "contact_structure": "relaxed from COD 1538794", "contact_space_group": "Pm-3n", "spin": "none, so any magnetic order is left out", "terminating_element": null, "segregated_element": null, "method": "Periodic cells of alternating semiconductor and contact, each with two interfaces and its own orientation of the contact, which takes the strain. The learned potential PET-MAD chose each cell's endings and arrangement. Our DFT code then relaxed all but the semiconductor's middle in r²SCAN (PAW, 480 eV). A barrier joins r²SCAN's Fermi level to the bulk's HSE06 band edges through the electrostatic potential in that middle, with spin–orbit coupling in the valence edge. It and the interface energy are means of the cell's two interfaces. The interface energy is against the bulk semiconductor and the strained contact, whose strain energy is the learned potential's, at the chemical potentials given, which are in the middle of any range that is left free, and against the pure element for any added atoms. That with no reservoir has each cell at the potentials that favour it least, of those that the two crystals allow. A relaxation has settled once its forces are under 0.12 eV/Å and the next step promises under 0.03 eV, or once they are under 0.35 eV/Å and two steps have gained under 0.03 eV.", "check_against_measurements": {"summary": "This method failed its comparison with measurements on such contacts. Against 47 published barriers of cleanly laid contacts on III–V crystals, nearly all pure metals and two on an antimony-covered face, it was 0.30 eV off (root mean square), and 0.19 eV too low on average. The difference between two contacts on one crystal was 0.22 eV off, which is worse than the 0.17 eV of predicting none, though the difference between two semiconductors under one metal did beat that. These compounds, the ordered alloys and interface energies are unchecked. So these values are this method's, and aren't known to be a real contact's.", "properties": {}}, "notes": ["with one cell, the barrier is that of the arrangement found, and another search could give a different one", "every interface is clean and at 0 K; the search lets the outer 3 to 4 Å of each crystal mix, which for a reactive metal can take up most or all of the contact, as that may be only 11 Å thick", "the search is short and can miss the lowest arrangement, and the barriers have no image lowering or band bending", "the k-mesh is shifted to leave out the zone's centre, so states at a band's very edge aren't sampled; a negative barrier means that the Fermi level lies in the band, and its size is rough", "VASP supplied the band edges' small steps from the k-mesh to the true extrema, and the spin–orbit shift", "the comparison with measurements above has no II–VI crystal; in a separate one, electron barriers on ZnS, ZnTe and CdTe were nearly 0.4 eV too low"], "caution": "Some of these results are doubtful; see the notes after them.", "electron_barrier_eV": 1.53, "hole_barrier_eV": 0.43, "hse06_band_gap_eV": 1.96, "interface_energy_J_per_m2": 1.33, "interface_energy_with_no_reservoir_J_per_m2": 1.8, "values_are": "means over the cells", "cells_without_a_result": 0, "barrier_standard_error_eV": 0.14, "barrier_standard_error_is": "from the 0.14 eV by which such a contact's cells usually scatter", "chemical_potentials_against_the_elements_eV": {"Zn": -0.57, "Te": -0.57, "V": -0.32, "Pt": -0.97}, "cells": [{"contact_face": "(100)", "contact_strains_percent": [1.1, 1.1], "area_angstrom2": 93.5, "formula": "Pt24Te46V75Zn38", "electron_barrier_eV": 1.53, "hole_barrier_eV": 0.43, "interface_energy_J_per_m2": 1.33, "k_mesh": [4, 4, 1], "largest_force_eV_per_angstrom": 0.176, "relaxation_settled": false, "thickest_mixed_layer_angstrom": 0.0, "contact_atoms": 99, "contact_atoms_over_3.6_angstrom_from_the_semiconductors": 68, "structure_from_the_learned_potential": {"lattice_angstrom": [[4.324, 8.647, 0.0], [-8.647, 4.324, 0.0], [2.329, 2.693, 41.135]], "species": ["V", "V", "V", "V", "V", "V", "Pt", "Pt", "V", "V", "V", "Pt", "V", "V", "V", "Pt", "V", "V", "V", "Te", "Te", "Te", "Zn", "Te", "Te", "Zn", "Zn", "Zn", "Te", "Te", "Te", "Te", "Te", "Zn", "Zn", "Zn", "Zn", "Zn", "Te", "Te", "Te", "Te", "Te", "Zn", "Zn", "Zn", "Zn", "Zn", "Te", "Te", "Te", "Te", "Te", "Zn", "Zn", "Zn", "Zn", "Zn", "Te", "Te", "Te", "Te", "Te", "Zn", "Zn", "Zn", "Zn", "Zn", "Te", "Te", "Te", "Te", "Te", "Zn", "Zn", "Zn", "Zn", "Zn", "Te", "Te", "Te", "Te", "Te", "Zn", "Zn", "Zn", "Zn", "Zn", "Te", "Te", "Te", "Te", "Te", "Zn", "Zn", "Zn", "Te", "Te", "Te", "Te", "Te", "Te", "Zn", "V", "V", "V", "V", "V", "V", "V", "V", "Pt", "Pt", "Pt", "V", "Pt", "V", "V", "V", "V", "V", "V", "V", "V", "V", "V", "V", "V", "V", "V", "V", "Pt", "Pt", "Pt", "Pt", "V", "V", "V", "V", "V", "V", "V", "V", "V", "V", "V", "V", "Pt", "Pt", "Pt", "Pt", "V", "V", "V", "V", "V", "V", "V", "V", "V", "V", "V", "V", "Pt", "Pt", "Pt", "Pt", "V", "V", "V", "V", "V", "V", "V", "V", "V", "V", "V", "V", "Pt", "Pt", "Pt", "Pt"], "cartesian_positions_angstrom": [[-5.22, 7.685, -16.324], [-3.128, 12.011, -16.286], [1.192, 9.852, -16.247], [-0.979, 5.541, -16.151], [1.233, 7.156, -15.222], [-7.474, 6.058, -15.173], [-1.003, 10.854, -15.158], [3.333, 8.728, -15.178], [-5.27, 4.959, -15.143], [-0.96, 8.236, -15.09], [-5.329, 10.374, -15.118], [1.235, 4.439, -15.076], [-3.153, 9.289, -15.058], [-3.09, 3.876, -15.027], [-1.018, 2.85, -15.001], [-3.102, 6.609, -14.869], [-3.056, 12.167, -14.081], [1.217, 9.85, -14.015], [-0.874, 5.552, -13.971], [-5.572, 7.225, -13.65], [-0.272, 1.251, -12.85], [-4.797, 3.352, -12.827], [-2.412, 7.873, -12.686], [0.453, 7.573, -12.704], [-4.271, 10.316, -12.616], [-1.963, 3.557, -12.519], [-2.307, 10.989, -10.718], [2.253, 6.554, -10.59], [-2.113, 4.579, -10.128], [-6.532, 8.441, -10.025], [-2.146, 8.541, -10.011], [-6.545, 4.665, -9.814], [2.248, 8.925, -9.778], [-4.269, 4.316, -8.533], [-0.026, 4.308, -8.513], [-4.404, 8.586, -8.456], [0.064, 8.613, -8.367], [-8.617, 4.355, -8.227], [-0.007, 10.832, -6.909], [-4.298, 6.451, -6.892], [-4.32, 10.748, -6.873], [-0.011, 2.245, -6.818], [-0.009, 6.445, -6.884], [2.162, 6.486, -5.35], [-2.162, 2.162, -5.35], [-2.162, 6.486, -5.35], [-2.162, 10.809, -5.35], [-6.486, 6.486, -5.35], [2.162, 8.647, -3.822], [-2.162, 4.324, -3.822], [-2.162, 8.647, -3.822], [-6.486, 4.324, -3.822], [-6.486, 8.647, -3.822], [-4.324, 8.647, -2.293], [0.0, 0.0, -2.293], [0.0, 4.324, -2.293], [0.0, 8.647, -2.293], [-4.324, 4.324, -2.293], [-4.324, 10.809, -0.764], [0.0, 2.162, -0.764], [0.0, 6.486, -0.764], [0.0, 10.809, -0.764], [-4.324, 6.486, -0.764], [-2.162, 6.486, 0.764], [-2.162, 10.809, 0.764], [-6.486, 6.486, 0.764], [2.162, 6.486, 0.764], [-2.162, 2.162, 0.764], [-2.162, 8.647, 2.293], [-6.486, 4.324, 2.293], [-6.486, 8.647, 2.293], [2.162, 8.647, 2.293], [-2.162, 4.324, 2.293], [0.0, 4.324, 3.822], [0.0, 8.647, 3.822], [-4.324, 4.324, 3.822], [-4.324, 8.647, 3.822], [-8.647, 4.324, 3.822], [0.0, 6.486, 5.35], [0.0, 10.809, 5.35], [-4.324, 6.486, 5.35], [-4.324, 10.809, 5.35], [0.0, 2.162, 5.35], [-6.489, 6.353, 6.903], [2.17, 6.619, 6.826], [-2.151, 2.138, 6.874], [-2.162, 6.496, 6.902], [-2.174, 10.82, 6.942], [-2.044, 8.628, 8.442], [1.814, 8.662, 8.418], [-2.239, 4.3, 8.391], [-6.387, 8.702, 8.312], [-6.364, 4.3, 8.589], [4.176, 8.636, 9.259], [0.008, 4.46, 9.591], [-4.252, 8.535, 9.848], [-5.159, 10.963, 11.642], [-0.463, 6.461, 11.668], [-0.656, 9.88, 11.769], [-3.371, 4.559, 11.785], [-6.993, 7.474, 11.763], [-1.051, 1.312, 11.816], [-3.024, 7.681, 11.816], [-0.848, 3.895, 12.961], [1.346, 8.226, 12.952], [-2.958, 10.33, 13.052], [-5.127, 6.08, 13.08], [4.015, 8.211, 13.999], [0.771, 1.757, 14.022], [-2.378, 6.003, 14.054], [-1.288, 8.228, 14.054], [-6.277, 3.923, 14.138], [0.357, 6.011, 14.19], [-4.008, 8.19, 14.163], [3.004, 6.013, 14.221], [-1.993, 1.783, 14.27], [1.937, 3.91, 14.269], [-0.296, 10.428, 14.312], [-3.566, 3.894, 14.315], [1.353, 8.2, 15.269], [-0.802, 3.896, 15.276], [-2.962, 10.373, 15.295], [-5.13, 6.046, 15.301], [1.364, 5.508, 16.564], [-2.934, 7.655, 16.477], [-0.793, 1.17, 16.504], [-5.134, 3.348, 16.573], [-0.808, 6.591, 16.493], [-5.118, 8.749, 16.542], [-2.975, 2.268, 16.62], [-7.318, 4.431, 16.468], [1.337, 2.779, 16.511], [-2.946, 4.995, 16.545], [3.523, 7.153, 16.501], [-0.809, 9.262, 16.548], [-0.803, 3.889, 17.713], [-5.131, 6.049, 17.707], [1.359, 8.205, 17.719], [-2.97, 10.375, 17.688], [2.986, 6.054, 18.894], [-1.352, 8.207, 18.938], [0.81, 1.716, 18.908], [-3.513, 3.897, 18.913], [1.901, 3.89, 18.889], [-2.417, 6.07, 18.923], [4.065, 8.216, 18.91], [-0.278, 10.372, 18.93], [0.268, 6.056, 18.92], [-4.033, 8.209, 18.896], [-1.872, 1.718, 18.924], [-6.228, 3.894, 18.903], [-0.805, 3.89, 20.098], [-5.13, 6.05, 20.09], [1.354, 8.209, 20.113], [-2.968, 10.372, 20.133], [1.36, 5.514, 21.298], [-2.951, 7.664, 21.29], [-0.803, 1.179, 21.296], [-5.126, 3.343, 21.284], [-0.802, 6.596, 21.326], [-5.136, 8.756, 21.267], [-2.981, 2.264, 21.281], [-7.296, 4.431, 21.287], [1.359, 2.816, 21.274], [-2.964, 4.973, 21.29], [3.51, 7.129, 21.299], [-0.801, 9.288, 21.343], [-0.805, 3.894, 22.487], [-5.128, 6.052, 22.471], [1.345, 8.205, 22.525], [-2.961, 10.369, 22.484], [2.976, 6.042, 23.703], [-1.356, 8.224, 23.786], [0.813, 1.723, 23.617], [-3.523, 3.877, 23.65], [1.897, 3.914, 23.655], [-2.416, 6.058, 23.678], [4.056, 8.216, 23.654], [-0.27, 10.383, 23.758], [0.281, 6.051, 23.717], [-4.05, 8.206, 23.631], [-1.903, 1.742, 23.655], [-6.208, 3.903, 23.669]]}, "structure_relaxed_in_r2scan": {"lattice_angstrom": [[4.324, 8.647, 0.0], [-8.647, 4.324, 0.0], [1.482, 2.384, 41.6]], "species": ["V", "V", "V", "V", "V", "V", "Pt", "Pt", "V", "V", "V", "Pt", "V", "V", "V", "Pt", "V", "V", "V", "Te", "Te", "Te", "Zn", "Te", "Te", "Zn", "Zn", "Zn", "Te", "Te", "Te", "Te", "Te", "Zn", "Zn", "Zn", "Zn", "Zn", "Te", "Te", "Te", "Te", "Te", "Zn", "Zn", "Zn", "Zn", "Zn", "Te", "Te", "Te", "Te", "Te", "Zn", "Zn", "Zn", "Zn", "Zn", "Te", "Te", "Te", "Te", "Te", "Zn", "Zn", "Zn", "Zn", "Zn", "Te", "Te", "Te", "Te", "Te", "Zn", "Zn", "Zn", "Zn", "Zn", "Te", "Te", "Te", "Te", "Te", "Zn", "Zn", "Zn", "Zn", "Zn", "Te", "Te", "Te", "Te", "Te", "Zn", "Zn", "Zn", "Te", "Te", "Te", "Te", "Te", "Te", "Zn", "V", "V", "V", "V", "V", "V", "V", "V", "Pt", "Pt", "Pt", "V", "Pt", "V", "V", "V", "V", "V", "V", "V", "V", "V", "V", "V", "V", "V", "V", "V", "Pt", "Pt", "Pt", "Pt", "V", "V", "V", "V", "V", "V", "V", "V", "V", "V", "V", "V", "Pt", "Pt", "Pt", "Pt", "V", "V", "V", "V", "V", "V", "V", "V", "V", "V", "V", "V", "Pt", "Pt", "Pt", "Pt", "V", "V", "V", "V", "V", "V", "V", "V", "V", "V", "V", "V", "Pt", "Pt", "Pt", "Pt"], "cartesian_positions_angstrom": [[-5.22, 7.985, -16.434], [-3.101, 12.282, -16.411], [1.225, 10.129, -16.368], [-0.945, 5.797, -16.319], [1.276, 7.4, -15.281], [-7.444, 6.336, -15.219], [-0.952, 11.161, -15.282], [3.372, 9.021, -15.28], [-5.284, 5.246, -15.202], [-0.905, 8.516, -15.164], [-5.305, 10.658, -15.183], [1.186, 4.733, -15.211], [-3.11, 9.597, -15.121], [-3.077, 4.163, -15.113], [-0.966, 3.141, -15.09], [-3.042, 6.846, -15.035], [-3.019, 12.438, -14.179], [1.223, 10.113, -14.132], [-0.872, 5.89, -14.11], [-5.527, 7.521, -13.749], [-0.311, 1.517, -12.921], [-4.77, 3.601, -12.915], [-2.39, 8.182, -12.826], [0.456, 7.874, -12.792], [-4.186, 10.573, -12.681], [-1.947, 3.89, -12.631], [-2.385, 10.936, -10.511], [2.285, 6.558, -10.391], [-2.121, 4.547, -10.107], [-6.535, 8.434, -10.052], [-2.175, 8.467, -10.051], [-6.544, 4.666, -9.824], [2.248, 8.963, -9.789], [-4.279, 4.319, -8.518], [-0.028, 4.31, -8.517], [-4.415, 8.57, -8.459], [0.068, 8.617, -8.364], [-8.614, 4.37, -8.212], [-0.012, 10.828, -6.908], [-4.303, 6.454, -6.885], [-4.319, 10.746, -6.885], [-0.009, 2.252, -6.816], [-0.007, 6.445, -6.891], [2.162, 6.486, -5.35], [-2.162, 2.162, -5.35], [-2.162, 6.486, -5.35], [-2.162, 10.809, -5.35], [-6.486, 6.486, -5.35], [2.162, 8.647, -3.822], [-2.162, 4.324, -3.822], [-2.162, 8.647, -3.822], [-6.486, 4.324, -3.822], [-6.486, 8.647, -3.822], [-4.324, 8.647, -2.293], [0.0, 0.0, -2.293], [0.0, 4.324, -2.293], [0.0, 8.647, -2.293], [-4.324, 4.324, -2.293], [-4.324, 10.809, -0.764], [0.0, 2.162, -0.764], [0.0, 6.486, -0.764], [0.0, 10.809, -0.764], [-4.324, 6.486, -0.764], [-2.162, 6.486, 0.764], [-2.162, 10.809, 0.764], [-6.486, 6.486, 0.764], [2.162, 6.486, 0.764], [-2.162, 2.162, 0.764], [-2.162, 8.647, 2.293], [-6.486, 4.324, 2.293], [-6.486, 8.647, 2.293], [2.162, 8.647, 2.293], [-2.162, 4.324, 2.293], [0.0, 4.324, 3.822], [0.0, 8.647, 3.822], [-4.324, 4.324, 3.822], [-4.324, 8.647, 3.822], [-8.647, 4.324, 3.822], [0.0, 6.486, 5.35], [0.0, 10.809, 5.35], [-4.324, 6.486, 5.35], [-4.324, 10.809, 5.35], [0.0, 2.162, 5.35], [-6.461, 6.376, 6.853], [2.146, 6.589, 6.836], [-2.181, 2.174, 6.9], [-2.154, 6.473, 6.936], [-2.154, 10.748, 6.916], [-2.019, 8.613, 8.442], [1.875, 8.652, 8.479], [-2.295, 4.289, 8.524], [-6.311, 8.654, 8.332], [-6.225, 4.294, 8.501], [4.313, 8.622, 8.519], [0.052, 4.125, 9.393], [-4.155, 8.292, 9.893], [-6.048, 10.912, 12.124], [-1.353, 6.428, 12.177], [-1.483, 9.83, 12.153], [-4.16, 4.526, 12.132], [-7.755, 7.463, 12.083], [-1.883, 1.276, 12.252], [-4.022, 7.704, 12.194], [-1.668, 3.879, 13.401], [0.511, 8.185, 13.399], [-3.784, 10.329, 13.462], [-5.966, 5.982, 13.485], [3.217, 8.177, 14.397], [-0.032, 1.698, 14.386], [-3.229, 5.994, 14.412], [-2.139, 8.168, 14.416], [-7.089, 3.868, 14.597], [-0.484, 5.988, 14.654], [-4.843, 8.15, 14.591], [2.176, 5.951, 14.618], [-2.79, 1.728, 14.683], [1.128, 3.874, 14.616], [-1.117, 10.402, 14.656], [-4.405, 3.835, 14.645], [0.536, 8.178, 15.71], [-1.631, 3.85, 15.705], [-3.801, 10.325, 15.731], [-5.958, 6.014, 15.731], [0.528, 5.468, 16.959], [-3.757, 7.618, 16.877], [-1.625, 1.145, 16.891], [-5.954, 3.304, 16.954], [-1.639, 6.557, 16.886], [-5.955, 8.709, 16.939], [-3.794, 2.231, 16.989], [-8.146, 4.403, 16.872], [0.519, 2.756, 16.887], [-3.782, 4.942, 16.902], [2.694, 7.101, 16.89], [-1.633, 9.238, 16.908], [-1.63, 3.844, 18.118], [-5.955, 6.012, 18.127], [0.533, 8.176, 18.123], [-3.79, 10.333, 18.124], [2.156, 6.014, 19.281], [-2.174, 8.161, 19.299], [-0.013, 1.674, 19.276], [-4.334, 3.851, 19.288], [1.073, 3.849, 19.273], [-3.239, 6.029, 19.285], [3.236, 8.174, 19.281], [-1.095, 10.318, 19.302], [-0.56, 6.016, 19.314], [-4.862, 8.163, 19.297], [-2.696, 1.678, 19.317], [-7.044, 3.856, 19.303], [-1.627, 3.85, 20.485], [-5.951, 6.011, 20.482], [0.533, 8.169, 20.482], [-3.79, 10.334, 20.483], [0.533, 5.476, 21.69], [-3.776, 7.625, 21.681], [-1.623, 1.141, 21.686], [-5.948, 3.304, 21.681], [-1.63, 6.553, 21.708], [-5.953, 8.715, 21.666], [-3.795, 2.23, 21.678], [-8.115, 4.386, 21.685], [0.534, 2.774, 21.652], [-3.786, 4.93, 21.659], [2.694, 7.089, 21.664], [-1.626, 9.251, 21.702], [-1.628, 3.856, 22.841], [-5.951, 6.013, 22.822], [0.529, 8.175, 22.848], [-3.786, 10.332, 22.826], [2.164, 6.004, 24.057], [-2.17, 8.19, 24.14], [-0.005, 1.674, 24.018], [-4.352, 3.827, 24.036], [1.086, 3.866, 24.05], [-3.243, 6.02, 24.055], [3.241, 8.169, 24.042], [-1.095, 10.331, 24.14], [-0.541, 6.01, 24.082], [-4.864, 8.174, 24.021], [-2.714, 1.694, 24.048], [-7.028, 3.851, 24.07]]}}], "notes_on_the_results": {"notes": ["in cell 1 the two interfaces together are rich in the semiconductor's anions, as the search could choose among a face's endings and add atoms; a real contact with fewer to draw on could have another barrier", "the relaxation of cell 1 stopped before it had settled, so those values aren't a fully relaxed interface's", "the search could add or remove atoms at the chemical potentials given, as if from a reservoir, and the interface energy includes what that gained; had the two crystals been their only source, with pure elements left over, the same cells would give 1.80 J/m², or less if those elements reacted in turn", "the calculated gap is 0.2 to 0.4 eV narrower than the measured one"]}, "run_times": ["structure search with the learned potential PET-MAD (183 atoms): 696 s on 16 vCPUs (Intel Xeon).", "r²SCAN relaxation in our DFT code (183 atoms): 1,029 s on 60 vCPUs (Intel Xeon).", "r²SCAN single point in our DFT code (183 atoms): 1,681 s on 60 vCPUs (Intel Xeon)."]}